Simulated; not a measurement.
{"subject": "A step of wet etching: the Ge–H bond of GeH(GeH₃)₂–H, attacked in water by H₃PO₄, with 3 further water molecules", "context": "The cluster is a free molecule that stands for one site of germanium, with no lattice to hold it. The etchant is met in hot phosphoric acid. Clusters and etchants are crossed systematically, so this needn't be a workable etch, and one step's rate isn't a film's etch rate.", "cluster_smiles": "[GeH3][GeH:1]([GeH3])[H:2]", "etchant_smiles": "[OH:3]P(O)(O)=O", "numbered_atoms": "1 is the centre, 2 leaves it, and 3 or an atom like it attacks. Protons on N, O, S and halogens are free to move, so the names are of the starting forms.", "total_charge": 0, "method": {"search": "A learned potential (OrbMol-v2), with a correction for the solvent that we fitted to DFT, searched at random for the complexes, intermediates and saddles, with protons passing directly or by way of the other molecules. It kept only paths on which the named etchant breaks the named bond, though a water may bind the centre too, and which leave the cluster's other bonds whole. So an attack by another of the molecules, on another bond or on a capping group may be faster. Most of that search ran on a quicker network that we taught to copy the potential, which then refined the lowest. All structures are closed shells, so no path by way of radicals, or of the solid's own electrons and holes, was searched.", "structures_and_vibrations": "B3LYP-D4 in PySCF, in a C-PCM continuum of water with SMD's radii (but at least 2 Å for metals), then converged the lowest candidates, followed each saddle downhill to both its ends by relaxations in short steps, and gave the vibrations, by differences of its forces. Its basis is def2-SVP on H to F, and def2-TZVP on heavier atoms without the main groups' f functions, with diffuse functions on N, chalcogens and halogens. Every structure, vibration and energy here is from DFT or beyond. ", "energies": "Final energies are single points by PySCF, in the def2-TZVPD basis with density fitting, in SMD's continuum of water at 25 °C, with SMD18's radii for Br and I and at least 2 Å for each metal. Elements past Kr have def2's scalar-relativistic core potentials, and there is no other relativity, no spin–orbit coupling and no counterpoise correction. The second continuum is C-PCM, with 1.2 times the van der Waals radii (1.32 Å for H, and at least 2.4 Å for metals) and no surface tensions. The values in a vacuum are on the same structures. There most ions with two or more negative charges don't bind their last electrons, which only the basis holds in. CCSD(T) is a composite estimate of its basis limit in a vacuum, with ωB97M-V's solvation energy added: Hartree–Fock in quadruple zeta, MP2's correlation extrapolated from triple and quadruple zeta (both by PySCF), and Psi4's DLPNO-CCSD(T) less its local MP2 in triple zeta, with its normal cut-offs, but for a tight one on pairs and looser ones on triples. The bases are jun-cc-pV(n+d)Z for H, B to F and Al to Cl, cc-pwCVnZ for the d block, and aug-cc-pwCVnZ less its highest diffuse shell for the heavier p block, with core potentials from Cu on. The d block's outer cores and the heavier p block's d shells are correlated, and other cores are frozen. On 14 small reactions of ours, the local approximation was 0.014 eV (0.6% of their mean size) from canonical CCSD(T) on average, and at most 0.04 eV (3%), and bound every complex a little too weakly.", "charges_and_bond_orders": "Charges, Wiberg's bond orders (both in intrinsic atomic orbitals) and frontier levels are ωB97M-V's in SMD. Atoms are numbered by their lines in that point's own structure, and angles are in degrees.", "free_energies": "A free energy adds to each method's energy the zero-point and thermal terms of a rigid rotor and harmonic oscillator, with Grimme's free-rotor entropy for soft modes, at 1 mol/L. Each state is the lowest arrangement that was found for it, with no symmetry number or entropy of conformers, so values are for one bond. Changes of conformer and of hydrogen bonds, the moves of protons away from an intermediate's centre or within the reactants' and products' complexes, and a metal's uptake of water are all taken to be fast.", "barriers_and_rates": "The barrier is the largest rise in free energy along the path, from the separate reactants, their complex, or any intermediate that is reached before that rise's top. B3LYP-D4, with estimated thermal terms, judges which minima off the path are so reached. But where such a minimum seemed deep enough to raise the barrier, and its way in lay within about 30 kJ/mol of that top, ωB97M-V at 25 °C settles it for all methods. Every method's barrier is along the path that is lowest by ωB97M-V, which needn't be its own lowest. Rates are Eyring's, with no tunnelling or recrossing. The continuum is that of pure water at 25 °C at every temperature, which is a rough stand-in for a hot or concentrated bath, and its own entropy is counted in the energy. Bringing molecules together costs a gas's entropy here, so a barrier from the separate reactants probably grows too fast with temperature, by roughly 15 kJ/mol in 100 K, and these rates give no reliable activation energy."}, "known_errors": "These calculations missed their check against measurements, in every method. On 31 measured rates of molecules in water, ωB97M-V's barriers are 13 kJ/mol (17%) off on average, which is over a hundredfold in rate. It orders 49 of 53 clearly different pairs of molecules' rates rightly, but its differences are about as far off as the measured ones are large. Against 19 etch rates of Si, Ge and their compounds, each taken as one site's barrier, it's 27 kJ/mol (30%) off, and orders only 16 of 21 clear pairs rightly, so it doesn't predict selectivities. Its 22 activation energies are 30 kJ/mol (51%) too low on average. No molecule tested an oxidation, fluoride's attack on Si, or any bond of Si or Ge but Si–O, and nothing tested HfO₂, ZrO₂, a low-k film or any III–V compound but AlN. For bonds of Ge, ωB97M-V rightly makes SiGe slower than Si in TMAH, but with a barrier 40 kJ/mol (46%) too high. That of Ge in H₂O₂ is 57 (83%) too high, which wrongly makes it slower than Si there, though it really etches far faster. In our own tests, three new searches in place of the one, with an earlier and less thorough way of following them up, moved 102 barriers by 4 kJ/mol (6%) on average, 13 of them by over 10, and by at most 26. Converging and vibrating the structures again in a triple-zeta basis on every atom moved 21 smaller cases' barriers by 1.2 kJ/mol (1.4%) on average, and by at most 4. The forces leave out the grid's response. Adding it, on a finer grid, moved 34 structures' free energies by 0.3 kJ/mol on average (0.4% of a typical barrier), and by at most 3.", "separate_reactants": {"about": "The zero of every level is the cluster alone at 1 mol/L, and the etchant together with its waters at 1 mol/L, each in the continuum.", "cluster": {"centre": "Ge2", "centre's_charge": 0.15, "centre's_neighbours": [{"atoms": "Ge2–H7", "group": "H, which leaves", "length_ang": 1.546, "bond_order": 0.97, "charge": -0.08}, {"atoms": "Ge2–Ge1", "group": "GeH₃", "length_ang": 2.437, "bond_order": 0.99, "charge": 0.28, "angle_from_the_leaving_atom": 110}, {"atoms": "Ge2–Ge3", "group": "GeH₃", "length_ang": 2.437, "bond_order": 0.99, "charge": 0.28, "angle_from_the_leaving_atom": 110}, {"atoms": "Ge2–H8", "group": "H", "length_ang": 1.546, "bond_order": 0.97, "charge": -0.08, "angle_from_the_leaving_atom": 107}], "highest_filled_eV": -9.348, "lowest_empty_eV": 1.337}, "etchant_with_its_waters": {"molecules": "H₃PO₄ + 3 H₂O", "highest_filled_eV": -11.023, "imaginary_modes_counted_as_real_per_cm": ["14i"]}}, "mechanism": "direct: no adduct of the new group was found to lie on the path", "lowest_path_found": [{"point": "the reactants' complex", "molecules": "H₃PO₄ + Ge₃H₈ + 3 H₂O", "free_energy_at_25_C_kJ_per_mol": {"ωB97M-V": 30.6, "PBE0-D3(BJ)": 28.6, "r²SCAN-D4": 30.6, "LC-ωPBE-D3(BJ)": 28.6, "ωB97M-V in C-PCM": 43.0}, "energy_without_thermal_terms_by_ωB97M-V_kJ_per_mol": -32.1, "centre": "Ge2", "centre's_charge": 0.14, "centre's_neighbours": [{"atoms": "Ge2–H4", "group": "H, which leaves", "length_ang": 1.547, "bond_order": 0.96, "charge": -0.08}, {"atoms": "Ge2–Ge1", "group": "GeH₃", "length_ang": 2.437, "bond_order": 1.0, "charge": 0.27, "angle_from_the_leaving_atom": 109}, {"atoms": "Ge2–Ge3", "group": "GeH₃", "length_ang": 2.436, "bond_order": 0.99, "charge": 0.27, "angle_from_the_leaving_atom": 109}, {"atoms": "Ge2–H16", "group": "H", "length_ang": 1.543, "bond_order": 0.96, "charge": -0.08, "angle_from_the_leaving_atom": 107}]}, {"point": "saddle 1", "what": "Between the two ends of its descents, Ge2–O9 forms, Ge2–H4 breaks, H24 moves from O10 to O12, H25 moves from O11 to O10 and H27 moves from O12 to H4.", "unstable_mode_per_cm": "727i", "that_mode_mostly_changes": ["O12–H27", "H4–H27"], "free_energy_at_25_C_kJ_per_mol": {"ωB97M-V": 150.6, "PBE0-D3(BJ)": 144.2, "r²SCAN-D4": 137.1, "LC-ωPBE-D3(BJ)": 150.5, "ωB97M-V in C-PCM": 161.2}, "energy_without_thermal_terms_by_ωB97M-V_kJ_per_mol": 96.6, "centre": "Ge2", "centre's_charge": 0.35, "centre's_neighbours": [{"atoms": "Ge2–H4", "group": "H, which leaves", "length_ang": 1.799, "bond_order": 0.41, "charge": -0.17}, {"atoms": "Ge2–Ge1", "group": "GeH₃", "length_ang": 2.437, "bond_order": 0.97, "charge": 0.3, "angle_from_the_leaving_atom": 95}, {"atoms": "Ge2–Ge3", "group": "GeH₃", "length_ang": 2.438, "bond_order": 0.97, "charge": 0.3, "angle_from_the_leaving_atom": 92}, {"atoms": "Ge2–O9", "group": "O(P)", "length_ang": 2.27, "bond_order": 0.25, "charge": -1.02, "hydrogen_bonds_accepted": 0, "angle_from_the_leaving_atom": 171}, {"atoms": "Ge2–H16", "group": "H", "length_ang": 1.539, "bond_order": 0.95, "charge": -0.06, "angle_from_the_leaving_atom": 87}], "other_changing_bonds": [{"atoms": "H4–H27", "length_ang": 0.971, "bond_order": 0.43}, {"atoms": "O12–H27", "length_ang": 1.29, "bond_order": 0.36}]}, {"point": "the products' complex", "molecules": "Ge₃H₉PO₄ + H₂ + 3 H₂O", "free_energy_at_25_C_kJ_per_mol": {"ωB97M-V": 13.0, "PBE0-D3(BJ)": 18.4, "r²SCAN-D4": 13.3, "LC-ωPBE-D3(BJ)": 15.0, "ωB97M-V in C-PCM": 21.2}, "energy_without_thermal_terms_by_ωB97M-V_kJ_per_mol": -26.5, "centre": "Ge2", "centre's_charge": 0.53, "centre's_neighbours": [{"atoms": "Ge2–H4", "group": "H₂, which leaves", "length_ang": 3.221, "bond_order": 0, "charge": 0.0}, {"atoms": "Ge2–Ge1", "group": "GeH₃", "length_ang": 2.444, "bond_order": 0.97, "charge": 0.28}, {"atoms": "Ge2–Ge3", "group": "GeH₃", "length_ang": 2.442, "bond_order": 0.97, "charge": 0.29}, {"atoms": "Ge2–O7", "group": "O(P)", "length_ang": 1.896, "bond_order": 0.6, "charge": -0.93, "hydrogen_bonds_accepted": 1}, {"atoms": "Ge2–H16", "group": "H", "length_ang": 1.54, "bond_order": 0.95, "charge": -0.07}]}], "barrier": {"at_25_C_kJ_per_mol": {"ωB97M-V": 150.6, "PBE0-D3(BJ)": 144.2, "r²SCAN-D4": 137.1, "LC-ωPBE-D3(BJ)": 150.5, "ωB97M-V in C-PCM": 161.2}, "range_over_the_methods_kJ_per_mol": 24.1, "that_range_as_percent_of_ωB97M-V's_barrier": 16, "by_ωB97M-V_it_runs": "from the separate reactants to saddle 1", "its_parts_by_ωB97M-V_kJ_per_mol": {"energy_in_a_vacuum": 41.6, "the_continuum": 55.0, "zero_point_energy": -2.6, "thermal_enthalpy": 0.0, "minus_T_times_entropy": 56.5}, "the_same_rise_by_the_structures'_B3LYP-D4_kJ_per_mol": 145.3}, "rates": [{"celsius": 25, "barrier_by_ωB97M-V_kJ_per_mol": 150.6, "log10_of_the_rate_per_second_with_1_mol_per_L_of_etchant": {"ωB97M-V": -13.6, "PBE0-D3(BJ)": -12.5, "r²SCAN-D4": -11.2, "LC-ωPBE-D3(BJ)": -13.6, "ωB97M-V in C-PCM": -15.4}, "log10_of_the_dilute_rate_constant_from_the_separate_reactants_by_ωB97M-V_L_per_mol_s": -13.6}, {"celsius": 80, "barrier_by_ωB97M-V_kJ_per_mol": 161.3, "log10_of_the_rate_per_second_with_1_mol_per_L_of_etchant": {"ωB97M-V": -11.0, "PBE0-D3(BJ)": -10.0, "r²SCAN-D4": -9.0, "LC-ωPBE-D3(BJ)": -11.0, "ωB97M-V in C-PCM": -12.6}}, {"celsius": 160, "barrier_by_ωB97M-V_kJ_per_mol": 176.8, "log10_of_the_rate_per_second_with_1_mol_per_L_of_etchant": {"ωB97M-V": -8.4, "PBE0-D3(BJ)": -7.6, "r²SCAN-D4": -6.7, "LC-ωPBE-D3(BJ)": -8.4, "ωB97M-V in C-PCM": -9.7}}], "net_reaction": {"about": "That bond's reaction with the neutral reagent, between separate molecules in the continuum with no explicit water, each at 1 mol/L but for water, which is pure. Against eight measured equilibria, ωB97M-V's net reactions are 28 kJ/mol (109%) too favourable for the four in which HF replaces a borate's OH, and 6 (47%) off on average for the rest.", "smiles": "O=P(O)(O)O + [GeH3][GeH2][GeH3] >> O=P(O)(O)[O][GeH]([GeH3])[GeH3] + [H][H]", "free_energy_at_25_C_kJ_per_mol": {"ωB97M-V": -8.5, "PBE0-D3(BJ)": -2.0, "r²SCAN-D4": -7.6, "LC-ωPBE-D3(BJ)": -7.2, "CCSD(T)": -4.7, "ωB97M-V in C-PCM": 1.6}, "energy_without_thermal_terms_by_ωB97M-V_kJ_per_mol": -18.5}, "starts_in_the_search": 10657, "series": ["Ge–H, with H or GeH₃ on the centre, in which what changes is the number of GeH₃ groups on the centre", "MH–H with two M′H₃ groups, in which what changes is the elements M and M′", "GeH(GeH₃)₂–H with each etchant"], "structures_ang": {"the separate cluster": ["Ge 0.078 -1.775 1.013", "Ge -0.942 0.286 0.205", "Ge 0.616 1.564 -1.163", "H 1.325 -1.458 1.865", "H -0.905 -2.591 1.881", "H 0.518 -2.656 -0.175", "H -2.202 -0.053 -0.624", "H -1.400 1.145 1.406", "H -0.028 2.865 -1.689", "H 1.074 0.728 -2.376", "H 1.867 1.945 -0.344"], "the reactants' complex": ["Ge 1.381 -2.931 0.976", "Ge -0.626 -2.384 -0.295", "Ge -2.521 -1.950 1.172", "H -0.970 -3.580 -1.214", "O -1.781 1.405 0.114", "P -0.795 1.900 1.233", "O 0.318 0.801 1.433", "O -0.081 3.203 0.697", "O -1.506 2.155 2.501", "O 1.334 2.757 -1.481", "O -0.954 1.491 -2.339", "O 2.108 0.349 -0.482", "H 1.217 -4.308 1.654", "H 1.648 -1.886 2.076", "H 2.623 -2.996 0.061", "H -0.356 -1.177 -1.218", "H -3.708 -1.339 0.399", "H -2.138 -0.994 2.316", "H -2.996 -3.279 1.800", "H -1.447 1.405 -0.850", "H 0.962 0.629 0.684", "H 0.477 3.102 -0.136", "H 1.840 1.952 -1.220", "H 1.967 3.390 -1.851", "H -0.105 1.980 -2.238", "H -0.700 0.601 -2.632", "H 2.974 0.101 -0.121", "H 1.835 -0.399 -1.039"], "saddle 1": ["Ge 1.410 1.344 -1.252", "Ge -0.686 1.446 -0.013", "Ge -2.136 -0.369 0.726", "H -1.708 1.765 -1.459", "O 0.724 -0.099 3.979", "P 1.367 0.302 2.561", "O 2.742 1.052 2.928", "O 1.627 -0.983 1.849", "O 0.530 1.367 1.901", "O 0.011 -1.629 -2.633", "O 0.585 -2.476 -0.134", "O -1.783 0.191 -3.080", "H 2.172 0.045 -0.953", "H 1.153 1.456 -2.766", "H 2.270 2.540 -0.796", "H -1.088 2.846 0.485", "H -3.477 0.259 1.164", "H -1.527 -1.128 1.915", "H -2.410 -1.346 -0.431", "H 0.472 0.661 4.532", "H 3.404 0.475 3.345", "H 0.919 -1.878 0.583", "H 0.857 -1.347 -3.013", "H -1.086 -0.523 -2.872", "H 0.217 -1.877 -1.692", "H -0.188 -2.919 0.248", "H -1.722 1.066 -2.134", "H -2.650 -0.239 -2.990"], "the products' complex": ["Ge -2.019 1.824 0.543", "Ge -1.364 -0.526 0.698", "Ge -2.864 -2.213 -0.234", "H -3.573 -0.124 3.008", "O 1.692 -1.154 -2.297", "P 0.415 -0.351 -1.851", "O 0.221 -0.685 -0.329", "O 0.748 1.186 -1.936", "O -0.742 -0.692 -2.710", "O 2.498 -0.126 1.200", "O 3.922 -0.666 -1.062", "O 1.981 2.303 0.056", "H -0.899 2.726 1.095", "H -2.288 2.179 -0.929", "H -3.302 2.043 1.364", "H -0.768 -0.912 2.064", "H -3.761 -2.778 0.883", "H -3.747 -1.587 -1.327", "H -2.016 -3.347 -0.837", "H 2.570 -0.937 -1.829", "H 1.663 -0.490 0.835", "H 1.240 1.609 -1.150", "H 2.564 -0.437 2.115", "H -3.635 -0.882 2.973", "H 4.341 0.149 -1.377", "H 3.584 -0.456 -0.159", "H 2.219 1.540 0.633", "H 1.321 2.805 0.559"]}, "run_times": ["search by a learned potential (OrbMol-v2) plus a model of solvation (28 atoms): 833 s on 32 vCPUs (AMD EPYC).", "convergence of saddles, with the descents to their ends, by B3LYP-D4 in C-PCM water, in PySCF (28 atoms): 995 s on 16 vCPUs (Intel Xeon).", "relaxation of the lowest candidates by B3LYP-D4 in C-PCM water, in PySCF, 2 runs (28 atoms): 566 to 865 s each on 16 vCPUs (AMD EPYC, Intel Xeon).", "vibrations by B3LYP-D4 in C-PCM water, in PySCF, 3 runs (28 atoms): 711 to 925 s each on 32 vCPUs (AMD EPYC, Intel Xeon).", "search by a learned potential (OrbMol-v2) plus a model of solvation, 3 runs (11 to 17 atoms): 83 to 428 s each on 16 vCPUs (AMD EPYC, Intel Xeon).", "relaxation of the lowest candidates by B3LYP-D4 in C-PCM water, in PySCF, 4 runs (2 to 17 atoms): 12 to 276 s each on 4 vCPUs (AMD EPYC).", "vibrations by B3LYP-D4 in C-PCM water, in PySCF, 3 runs (2 to 11 atoms): 4 to 227 s each on 4 vCPUs (AMD EPYC).", "vibrations by B3LYP-D4 in C-PCM water, in PySCF, 2 runs (17 atoms): 212 to 503 s each on 16 vCPUs (AMD EPYC).", "search by a learned potential (OrbMol-v2) plus a model of solvation, 2 runs (2 to 8 atoms): 13 to 161 s each on 4 vCPUs (AMD EPYC).", "relaxation of the lowest candidates by B3LYP-D4 in C-PCM water, in PySCF (17 atoms): 309 s on 8 vCPUs (AMD EPYC).", "def2-TZVPD single points in PySCF, in four functionals in SMD water, and in ωB97M-V also in C-PCM and a vacuum, 3 runs (28 atoms): 578 to 899 s each on 8 vCPUs (AMD EPYC, Intel Xeon).", "def2-TZVPD single points in PySCF, in four functionals in SMD water, and in ωB97M-V also in C-PCM and a vacuum, 5 runs (2 to 17 atoms): 5 to 401 s each on 4 vCPUs (AMD EPYC)."]}